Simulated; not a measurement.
{"formula": "ZrTaC", "space_group": "P3m1", "property": "optical response and colour of a metal", "method": {"name": "r²SCAN", "program": "dft", "known_error": "In our tests on 21 metals, its reflectance near 633 nm missed the measured one by 4 percentage points in the median, but by 19 to 28 in copper, TiN and AuAl₂, and in an earlier test by 38 in VN."}, "notes": ["The spectrum is that of independent particles, without local fields or spin–orbit coupling. The free electrons' damping isn't calculated, but taken as 0.1 eV. The transitions between bands are smeared by 0.1 eV, and their lifetimes, which would smooth peaks and dips, are left out.", "A reflectance is a flat surface's at normal incidence, and the colour is that of its mirror reflection in daylight. They and ε are means over polarisations. The film is free-standing and has that mean ε, and the sunlight is AM1.5G. The sphere is far smaller than the wavelength, and a value for a range is a mean over photon energy.", "These are the figures of the magnetic order that is given, and can change much with that order. The plasma energy and colour can be far off if the moments are false.", "The lowest plasmon is taken as the first energy at which ε₁ rises through zero with an ε₂ under 2, or under 5 if that zero is sharp. The strongest peak of energy loss can lie far higher. Over 8 eV ε₁ often grazes zero, so the plasmon can be many eV wide, and another zero could have counted. Its energy hasn't been tested against measurement."], "caution": "The crystal's structure or ground state is in some doubt; see the notes after the results.", "structure": {"cell": {"a": 3.197, "c": 5.188}, "sites": [["Zr", "1a", 0, 0, 0], ["Ta", "1b", "1/3", "2/3", 0.4936], ["C", "1c", "2/3", "1/3", 0.266]], "relaxed_in": "r²SCAN", "starting_structure": "a calculated one from the Alexandria database"}, "values": {"unscreened_plasma_energy_of_free_electrons_eV": 3.67, "least_unscreened_plasma_energy_over_polarisations_eV": 3.54, "polarisation_of_plasmon_and_onset": "none, as they are those of the mean ε", "lowest_plasmon_eV": 18.45, "interband_onset_eV": null, "reflectance_percent": {"450 nm": 42, "550 nm": 47, "633 nm": 48, "650 nm": 47}, "permittivity_at_633_nm": {"ε1": 6.5, "ε2": 18}, "interband_ε2": {"0.5 eV": 21, "0.75 eV": 34, "1 eV": 29, "1.25 eV": 27, "1.5 eV": 18, "2 eV": 18, "3 eV": 13, "5 eV": 10}, "colour_CIELAB": {"L*": 74, "a*": 0, "b*": 5, "C*": 5}, "sunlight_absorbed_by_an_opaque_piece_percent": 49, "daylight_through_a_10_nm_film_percent": 26, "width_of_hyperbolic_range_eV": 0.0, "absorption_of_a_small_sphere_in_water_um2_per_um3": {"400 to 700 nm": 13, "700 to 1350 nm": 5.7}, "mean_interband_ε2_from_800_to_2500_nm": 27}, "ground_state": {"method": "r²SCAN", "program": "dft", "energy_above_hull_meV_per_atom": 93, "magnetic_order": "ferromagnetic", "kind_of_order_is_decided_in_this_method": false}, "notes_on_the_results": {"notes": ["The free electrons' plasma energy is 3.67 eV (3.7 across c and 3.5 along c). The mean ε₁ first rises through zero at 0.53 eV, but with an ε₂ of 32 that is too damped to count as a plasmon. The lowest zero that is sharp, or has little loss, is the plasmon at 18.45 eV.", "Up to 8 eV, the mean ε₂ of the transitions between bands has a local peak of 34 at 0.8 eV. It is already over 1 at 0.3 eV, the lowest energy that is looked at, so no onset is given. A clear window, in which it stays under 1 just above the plasmon, is looked for only where the plasmon lies under 5 eV.", "At 633 nm, depending on the polarisation, it reflects 49% across c and 45% along c, a contrast of 4 points.", "The absorption of a small sphere of it in water has no strong, clear peak between 0.5 and 5 eV, but rises to 45 μm² per μm³ by 5 eV. The sphere's plasmon needs ε₁ near −3.5 and a small ε₂.", "From 5.81 eV to 7.13 eV, ε₁ is negative for one polarisation and positive for another, and that is the widest of several such stretches. But to count as hyperbolic it has to be larger in size than ε₂ in both, and no such range is 0.05 eV wide. Within that stretch it comes nearest at 6.02 eV, where ε is −2.4 + 10i across c and 2.3 + 10i along c.", "The remaining notes are on the crystal's structure and ground state.", "The magnetic order is undecided, since a rougher run with opposed spins, which are slight within the atomic spheres, ended near or below parallel spins and wasn't followed up. DFT often gives a metal weak moments that the real one lacks, so this one's may not be real."]}, "run_times": {"this_property": ["r²SCAN single point with independent-particle optics (3 atoms, 5,616 k-points, 40 bands, k·p interpolation between the k-points, spin-polarised): 2.0 min on 4 vCPUs (AMD EPYC)."]}}